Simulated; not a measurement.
{"subject": "Diffusion of one Ag adatom on Pt(111)", "series": ["Adatoms on Pt(111), in which the adatom changes", "Ag adatoms on metals' close-packed faces, in which the substrate's metal changes"], "substrate": "The cell has Pt₆₄ and one adatom, in 11.10 × 11.10 Å at 60°, and is 22.3 Å high. It was cut from the fcc crystal (a = 3.926 Å in r²SCAN+rVV10), with close-packed rows along x, and its lowest 32 atoms are held. The clean slab was relaxed in each semilocal method, also from one random shake, which found nothing lower by over 0.02 eV. No other reconstruction was tried, whatever the real face does.", "method": {"r²SCAN+rVV10": "Plane-wave PAW in the DFT code, with a cutoff of 570 eV (the middle of a smooth one), 3 × 3 k-points centred on Γ, Gaussian smearing of 0.15 eV extrapolated to zero, and a dipole correction. Sites and saddles were run without spin, unless a test of each found a lower magnetic state. Each site and saddle is converged to 0.03 eV/Å on DFT's own forces, and each saddle's DFT curvature along its path is negative or nearly zero, unless a doubt says otherwise. Forces had an SCF tolerance of 1e-6 eV an atom, which is looser than the default. Each energy had the default, and the program's search for lower electronic states.", "PBEsol": "Converged in the same way at its own lattice constant (-0.2%), with a cutoff of 420 eV. Its points began at r²SCAN+rVV10's, and it had no search of its own for other sites or paths.", "RPBE": "Converged in the same way at its own lattice constant (+1.7%), with a cutoff of 420 eV. Its points began at r²SCAN+rVV10's, and it had no search of its own for other sites or paths.", "search": "The learned potential PET-MAD-S v1.6.0 and then PET-OMAD-S v1.0.0, corrected to this case's 9 r²SCAN+rVV10 points, proposed the structures. From 6 unlike places it found 2 sites and traced 2 paths between sites, and 4 exchanges with one surface atom, of which DFT followed the lowest if it came within about 0.6 eV of the hops. Every energy here is DFT's, but which sites a saddle joins, and the stability of each point in other directions, rest on that corrected potential. An exchange that DFT didn't follow can still end far below the adatom's lowest site.", "left_out": "The energies have no zero-point or thermal part, and no spin–orbit coupling. The cell is neutral, and the surface has no defects but those named."}, "known_errors": ["Against 87 measured barriers on flat faces, mostly of metals, r²SCAN+rVV10's median error is 26% (0.08 eV), more often too high than too low, which misses our mark of 20%. Between cases that share an adatom or a substrate and differ by over 0.1 eV, it has the right order in 169 of 186 pairs, with a mean error of 47% of the mean difference. The measurements have errors too, and those of different laboratories sometimes differ severalfold. On the 67 that all three have, the median errors are 25% in r²SCAN+rVV10, 26% in PBEsol and 19% in RPBE.", "Against 26 measured adsorption energies of metal atoms, nearly all on metals, r²SCAN+rVV10's median error is 26% (0.53 eV; always guessing the measured median gives 15%), and it binds too strongly in 21. That misses our mark of 10%.", "A harder search from other starts, begun on another potential, was made for 24 random cases of this sort. It changed none of 31 barriers by over 0.03 eV, and 2 more had a value in only one of the searches. Rearranged structures are only met by chance, and it met one over 0.1 eV below the usual search's lowest in 1 of those cases. In one its lowest site was 1.6 eV (20%) higher.", "In 15 random cases on flat metals, two more layers with a finer k-mesh and more vacuum changed barriers by a mean of 0.01 eV (2% of their mean size) and at most 0.03 eV, and adsorption energies by a mean of 0.04 eV (1% or less of their mean size) and at most 0.14 eV. In 1 case the larger cell gave no barrier. In one more the two cells' lowest sites were unlike structures, 2.8 eV apart.", "In 11 random cases on flat metals, a wider cell changed barriers by a mean of 0.01 eV (3% of their mean size) and at most 0.07 eV, and adsorption energies by a mean of 0.04 eV (1% of their mean size) and at most 0.11 eV. In one more the two cells' lowest sites were unlike structures, 1.1 eV apart."], "meanings": "An adsorption energy is from the clean slab and the free atom, and is negative where the atom binds. A barrier for hopping is the highest saddle on the lowest route that was found from the adatom's lowest site to a copy of it, less that site's energy. A structure counts as rearranged, and not as a site, if an atom of the slab has left its place, or if the adatom lies over 2 Å below where it would touch the slab from above (by covalent radii).", "doubts": ["Some of these results are doubtful; see the notes after them."], "energies_eV": {"barrier for hopping, in the easiest direction": {"r²SCAN+rVV10": 0.126, "PBEsol": 0.132, "RPBE": 0.1}, "adsorption energy": {"r²SCAN+rVV10": -3.063, "PBEsol": -2.894, "RPBE": -2.111}}, "agreement_between_methods": ["The barrier for hopping spans 0.032 eV among these 3 methods, or 27% of their mean size.", "The adsorption energy spans 0.952 eV among these 3 methods, or 35% of their mean size.", "They agree on the sign of each energy that more than one of them gives."], "rates_per_second": {"about": "At 25, 100, 250 and 400 °C, for crossing one copy of that saddle from the site that its barrier counts from, by transition-state theory with no tunnelling or recrossing. Every method takes r²SCAN+rVV10's prefactors, which treat the adatom alone, on a held slab, as a quantum harmonic oscillator. The prefactors haven't been checked against measurements, and an error of 0.1 eV in a barrier changes a rate 49-fold at 25 °C and 5.6-fold at 400 °C.", "hopping, in the easiest direction": {"prefactor": "1.6e12, 1.6e12, 1.6e12, 1.6e12 (from vibrations of 2.0, 2.0 and 4.3 THz at the site, and 2.6 and 4.4 THz across the saddle)", "note": "The barrier is under 3 kT from 250 °C in r²SCAN+rVV10, PBEsol and RPBE. The motion is then no longer by separate hops, and the rate is only a scale.", "r²SCAN+rVV10": "1.2e10, 3.1e10, 9.5e10, 1.8e11", "PBEsol": "9.1e9, 2.6e10, 8.3e10, 1.6e11", "RPBE": "3.2e10, 6.9e10, 1.7e11, 2.8e11", "fastest_over_slowest": "3.5, 2.7, 2, 1.7"}}, "routes_in_r²SCAN+rVV10": {"barrier for hopping, in the easiest direction": "Routes of this height span the whole plane. On the corrected potential one of them has 2 moves, of 1.6 and 1.6 Å, and advances by (2.8, 0.0) Å."}, "sites_and_saddles_in_r²SCAN+rVV10": {"lowest site": {"place": "an fcc hollow (above no atom of the second layer)", "nearest_neighbours_A": "3 Pt at 2.70", "height_over_the_clean_slab's_outermost_atom_A": 2.13, "most_displaced_atom_of_the_slab": "Pt, by 0.06 Å", "adatom's_Bader_charge_e": 0.33, "adatom's_Hirshfeld_moment_muB": 0.0, "change_in_the_work_function_eV": -0.74, "atoms_around_the_adatom_A": "Ag 0.00 0.00 0.00; Pt -1.44 -0.83 -2.13; Pt 1.44 -0.83 -2.13; Pt 0.00 1.66 -2.13; Pt -2.78 1.61 -2.12; Pt 0.00 -3.21 -2.12; Pt 2.78 1.61 -2.12"}, "saddle of the hop": {"energy_over_the_lowest_site_eV": 0.126, "place": "a bridge", "nearest_neighbours_A": "2 Pt at 2.64, 1 Pt at 3.15", "height_over_the_clean_slab's_outermost_atom_A": 2.16, "most_displaced_atom_of_the_slab": "Pt, by 0.09 Å", "adatom's_Bader_charge_e": 0.34, "adatom's_Hirshfeld_moment_muB": 0.0, "change_in_the_work_function_eV": -0.75, "adatom's_rough_share_of_the_motion_along_the_path": 0.96, "atoms_around_the_adatom_A": "Ag 0.00 0.00 0.00; Pt 0.78 1.24 -2.19; Pt -0.68 -1.30 -2.19; Pt -2.02 1.17 -2.12; Pt 2.12 -1.23 -2.12; Pt -0.65 3.60 -2.16; Pt -3.44 -1.24 -2.16"}, "other site 1": {"energy_over_the_lowest_site_eV": 0.047, "place": "an hcp hollow (above an atom of the second layer)", "nearest_neighbours_A": "3 Pt at 2.71", "height_over_the_clean_slab's_outermost_atom_A": 2.16, "most_displaced_atom_of_the_slab": "Pt, by 0.05 Å", "adatom's_Bader_charge_e": 0.34, "adatom's_Hirshfeld_moment_muB": 0.0, "change_in_the_work_function_eV": -0.74, "atoms_around_the_adatom_A": "Ag 0.00 0.00 0.00; Pt 1.42 0.82 -2.15; Pt 0.00 -1.65 -2.15; Pt -1.43 0.82 -2.15; Pt 2.78 -1.61 -2.15; Pt 0.00 3.21 -2.15; Pt -2.79 -1.61 -2.16"}}, "clean_surface": {"work_function_eV": {"r²SCAN+rVV10": 5.83, "PBEsol": 5.81, "RPBE": 5.55}, "top_layer's_d_band_centre_from_the_Fermi_level_eV": {"r²SCAN+rVV10": {"Pt": -2.36}}}, "free_atom": {"moment_muB": {"r²SCAN+rVV10": 1.0, "PBEsol": 1.0, "RPBE": 1.0}}, "notes_on_the_results": {"doubts": ["For the lowest site, saddle of the hop, other site 1 and clean slab, the program warned in r²SCAN+rVV10 that it couldn't rule out a lower magnetic state."]}, "run_times": ["r²SCAN+rVV10 relaxation of a bulk metal in the DFT code (1 atoms): 10 s on 8 vCPUs (AMD EPYC).", "r²SCAN+rVV10 relaxation of a clean slab (64 atoms): 1,161 s on 16 vCPUs (AMD EPYC).", "search for sites and paths on the learned potential PET-MAD-S v1.6.0 (65 atoms): 240 s on 8 vCPUs (Intel Xeon).", "r²SCAN+rVV10 single points that steer the search in the DFT code, 2 runs (65 atoms): 48 to 196 s each on 16 vCPUs (AMD EPYC).", "search for sites and paths on the learned potential PET-OMAD-S v1.0.0, corrected to the DFT points so far, 5 runs (65 atoms): 40 to 130 s each on 8 vCPUs (AMD EPYC).", "r²SCAN+rVV10 points that settle a minimum, and its search for lower states, in the DFT code, 2 runs (65 atoms): 1,407 to 1,458 s each on 16 vCPUs (AMD EPYC).", "r²SCAN+rVV10 points that settle a saddle, and its search for lower states, in the DFT code (65 atoms): 1,046 s on 16 vCPUs (AMD EPYC).", "r²SCAN+rVV10 single point of a clean slab, with the search for lower states, in the DFT code (64 atoms): 1,027 s on 16 vCPUs (AMD EPYC).", "r²SCAN+rVV10 states of a free atom in the DFT code (1 atoms): 38 s on 8 vCPUs (AMD EPYC).", "r²SCAN+rVV10 single points for the adatom's vibrations in the DFT code, 2 runs (65 atoms): 265 to 282 s each on 16 vCPUs (AMD EPYC).", "PBEsol relaxation of a bulk metal in the DFT code (1 atoms): 7 s on 8 vCPUs (AMD EPYC).", "PBEsol relaxation of a clean slab, 2 runs (64 atoms): 21 to 217 s each on 16 vCPUs (AMD EPYC).", "PBEsol single point of a clean slab, with the search for lower states, in the DFT code (64 atoms): 193 s on 16 vCPUs (AMD EPYC).", "PBEsol states of a free atom in the DFT code (1 atoms): 9 s on 8 vCPUs (AMD EPYC).", "PBEsol points that settle a minimum, and its search for lower states, in the DFT code, 2 runs (65 atoms): 185 to 243 s each on 16 vCPUs (AMD EPYC).", "PBEsol points that settle a saddle, and its search for lower states, in the DFT code (65 atoms): 205 s on 16 vCPUs (AMD EPYC).", "RPBE relaxation of a bulk metal in the DFT code (1 atoms): 8 s on 8 vCPUs (AMD EPYC).", "RPBE relaxation of a clean slab, 2 runs (64 atoms): 15 to 217 s each on 16 vCPUs (AMD EPYC).", "RPBE single point of a clean slab, with the search for lower states, in the DFT code (64 atoms): 237 s on 16 vCPUs (AMD EPYC).", "RPBE states of a free atom in the DFT code (1 atoms): 10 s on 8 vCPUs (AMD EPYC).", "RPBE points that settle a minimum, and its search for lower states, in the DFT code, 2 runs (65 atoms): 223 to 226 s each on 16 vCPUs (AMD EPYC).", "RPBE points that settle a saddle, and its search for lower states, in the DFT code (65 atoms): 227 s on 16 vCPUs (AMD EPYC)."]}